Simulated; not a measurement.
{"formula": "Zn3BeSe4", "space_group": "P-43m", "property": "point defect", "of": {"defect": "Zn on Se's site"}, "method": {"name": "HSE06 supercell at one k-point, with the atoms held where r²SCAN left them after a search in PBEsol, and corrected for its size", "program": "VASP 6.6.1, with our DFT code for the band gap and the permittivities, and pydefect 0.10.1 for the correction"}, "notes": ["Only the nearest neighbours are listed, so longer bonds may be left out.", "The remaining notes are on the crystal's structure and ground state.", "The gap in r²SCAN is typically 20 to 30% too narrow, by our tests."], "caution": "Some of these results are doubtful; see the notes after them.", "values": {"host_band_gap_eV": 2.99, "stable_charges": [2, 1, 0, -1, -2], "transition_levels": [{"charges": "+2/+1", "above_valence_band_eV": 1.45, "below_conduction_band_eV": 1.53}, {"charges": "+1/0", "above_valence_band_eV": 1.64, "below_conduction_band_eV": 1.35}, {"charges": "0/-1", "above_valence_band_eV": 2.36, "below_conduction_band_eV": 0.62}, {"charges": "-1/-2", "above_valence_band_eV": 2.93, "below_conduction_band_eV": 0.06}]}, "structure": {"cell": {"a": 5.54}, "sites": [["Zn", "3c", 0, 0.5, 0.5], ["Be", "1a", 0, 0, 0], ["Se", "4e", 0.2367, 0.2367, 0.2367]], "relaxed_in": "r²SCAN", "starting_structure": "a calculated one, made by putting other elements into a structure from the Materials Project or the Crystallography Open Database and relaxing it with the learned potential PET-OMat"}, "ground_state": {"method": "r²SCAN", "program": "our DFT code", "energy_above_hull_meV_per_atom": 17, "magnetic_order": "none"}, "notes_on_the_results": {"notes": ["Charges from +2 to −4 were calculated, in a supercell of 48 atoms whose images lie 9.6 Å apart. There, at one mean-value k-point, away from Γ, VASP relaxed 21 defect structures with PBEsol, and then, with r²SCAN, the best at each charge that the defect held. A relaxation stops, often at its first step in the second functional, once it is predicted to gain under 4 meV more in the first or 8 meV in the second, and that gain is counted. One that runs out of steps may have up to 50 meV left. The size correction (after Kumagai and Oba) uses a static permittivity of 9.0.", "VASP then ran HSE06 on five of the defect's structures and on the perfect cell, with the atoms held. Those are the states that were stable in r²SCAN or might become so, and the hybrid hasn't tested any other charge. The valence-band top is the perfect cell's highest level, moved by r²SCAN's step from its k-point to the true top, and the gap of 3.0 eV is HSE06's by our DFT code.", "As the Fermi level rises through the gap, the defect's charge goes from +2 to +1, then 0, then −1, then −2. (+2/+1) lies 1.45 eV above the valence-band top and 1.53 eV below the conduction-band bottom. (+1/0) lies 1.64 eV above the valence-band top and 1.35 eV below the conduction-band bottom. (0/−1) lies 2.36 eV above the valence-band top and 0.62 eV below the conduction-band bottom. (−1/−2) lies 2.93 eV above the valence-band top and 0.06 eV below the conduction-band bottom.", "Counting from the valence-band top, the study from r²SCAN's energies, in the same gap, has (+2/+1) at 1.27 eV; (+1/0) at 1.49 eV; (0/−1) at 2.22 eV; (−1/−2) at 2.80 eV.", "At a charge of −2, it has 1 Be at 2.14 Å and 3 Zn at 2.37 to 2.41 Å, where Se had 1 Be at 2.27 Å and 3 Zn at 2.44 Å, and lies 0.6 Å off the site, and one Zn atom has moved 1.1 Å off its site. At a charge of −1, with one unpaired electron and 68% of the atoms' spin on two Zn and one Be, it has 1 Be at 2.20 Å and 3 Zn at 2.39 to 2.49 Å, where Se had 1 Be at 2.27 Å and 3 Zn at 2.44 Å, and lies 0.4 Å off the site, and 2 Zn atoms have moved 0.7 Å off their sites. At a charge of 0, it has 1 Be at 2.28 Å and 3 Zn at 2.48 to 2.59 Å, where Se had 1 Be at 2.27 Å and 3 Zn at 2.44 Å, and lies 0.3 Å off the site, and 2 Zn atoms have moved 0.7 to 0.8 Å off their sites. At a charge of +1, with one unpaired electron and 54% of the atoms' spin on one Zn and one Be, it has 1 Be at 2.32 Å and 3 Zn at 2.60 to 2.97 Å, where Se had 1 Be at 2.27 Å and 3 Zn at 2.44 Å, and lies 0.3 Å off the site. At a charge of +2, it has 1 Be at 2.64 Å and 3 Zn at 2.86 to 2.90 Å, where Se had 1 Be at 2.27 Å and 3 Zn at 2.44 Å.", "That near the conduction-band bottom, and at so high a charge, (−1/−2) may not lie in the gap at all, given the error of the correction for the cell's size.", "The charge +1 is stable by only 0.09 eV, which is within this method's error, so it may not be stable at all. HSE06 often makes so wide a gap too narrow, by a few tenths of an eV or, in the widest, by over 2 eV, so levels may lie further from one edge or both than is given, and one just inside the true gap may be missed."], "on_the_method": {"known_error": "This sort of defect wasn't checked systematically, but donors' levels deeper than 0.1 eV were 0.3 eV from measured ones on average, and anion vacancies' 0.5 eV."}}, "run_times": {"this_property": ["Our DFT code, r²SCAN single point (8 atoms, 54 k-points): 6 s on 4 vCPUs (AMD EPYC).", "Our DFT code, HSE06 single point (8 atoms, 54 k-points): 13 s on 16 vCPUs (AMD EPYC).", "Our DFT code, r²SCAN single point with band energies (8 atoms, 108 k-points, bands at 4 k-points): 8 s on 4 vCPUs (AMD EPYC).", "Our DFT code, r²SCAN DFPT Γ-point phonons, permittivity and Born charges with their ground state (8 atoms, 5×5×5 k-mesh, further k-points of its own for the field's response): 22 s on 16 vCPUs (AMD EPYC).", "pydefect, finite-size charge corrections, 34 runs: 2 to 5 s each on 4 vCPUs (AMD EPYC), summing to 2.0 min.", "Its runs, timed or not, include those on the perfect crystal, and the semilocal search for the defect's structures."]}}